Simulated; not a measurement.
{"reaction": "[NbO(OH)₄(H₂O)]⁻ + H₃PO₄ ⇌ [NbO(HPO₄)(OH)₂(H₂O)]⁻ + 2 H₂O", "what": "Exchange of hydroxide, oxide or water for H₃PO₄, to give Nb(V) with 1 × phosphate, at a net charge of −1", "ligand": {"name": "phosphate", "as_a_neutral_molecule": "H₃PO₄", "SMILES_without_its_movable_protons,_and_with_its_donors_numbered": "[O-:1]P([O-:2])([O-:3])=[O:4]"}, "about": "An equilibrium in water at 25 °C and infinite dilution, of the sort that decides what wet etches, cleans and polishes dissolve and keep in solution. A complex here has one central atom, and is given in its lowest form found, with whatever number of bound waters that has. Ions and ligands are crossed to fill series, so many of these species would really precipitate, polymerise or react further, or form too slowly to be seen, and none of that is considered.", "series": ["Exchange of hydroxide, oxide or water for H₃PO₄, to give M(V) with 1 × phosphate, at a net charge of −1", "Exchange of hydroxide, oxide or water for L, with a charge of 0, to give Nb(V) with 1 × L, at a net charge of −1", "Exchange of hydroxide, oxide or water for H₃PO₄, to give Nb(V) with n × phosphate, at a net charge of −1", "Exchange of hydroxide, oxide or water for H₃PO₄, to give Nb(V) with 1 × phosphate, at a net charge of q"], "method": {"solvent": "There are two models of the water, both inside a continuum. The fuller one gives each solute 12 explicit outer waters, beyond any that are bound to its centre. The other has no outer waters. The continuum has no hydrogen bonds, and hydrates small or highly charged ions too weakly, so without outer waters a reaction that neutralises charge is often too favourable by many powers of ten.", "structures": "The learned potential OrbMol-v2, with a cheap continuum and corrections from DFT, searched the number of bound waters, the donors, the protons' places, the shape and the conformation. The lowest forms were then relaxed in B3LYP-D4 by PySCF, in C-PCM water with SMD's radii, with def2-SVP on H to F, def2-TZVP on heavier atoms (less the main groups' f functions), and diffuse functions on N, chalcogens and halogens. They were ranked by their free energy in ωB97M-V, the main method, less 8 kJ/mol for each bound water, which is our estimate of its gain from outer waters. The lowest was given outer waters, as were any close second and any likely form with one or two more bound waters, which may last only among outer ones. The lowest of those was then taken, by that method and the potential's vibrations, or by DFT's own where those were in doubt. It's used in every method. The model with no outer waters uses the form from which that cluster was begun, which needn't be its own lowest. Except under its clusters, a species is described below as it is with no outer waters.", "outer_waters": "The learned potential searched about 250 arrangements of the outer waters on that form, and B3LYP-D4 relaxed the whole of the likeliest cluster in which the solute keeps its protons and ligands. Its vibrations are from one-sided differences of DFT's forces, less the potential's estimate of their anharmonic error. A solute X has the chemical potential of X(H₂O)₁₂, less that of (H₂O)₁₂ at a twelfth of the liquid's concentration. One minimum so stands for the liquid's many arrangements. Bound waters may come off as it relaxes, which leaves more than 12 outer ones, and those further ones are subtracted at water's own chemical potential. The solute's conformation isn't searched again among the waters, so it may keep an inner hydrogen bond that they would really open. A free ligand, or an ion with only water's ligands, usually has the mean of two or three independent searches. Any CCSD(T) value with outer waters is ωB97M-V's, plus what CCSD(T) changes in the reaction without them, in which each proton is for this counted as H₃O⁺ less H₂O. There is none if a species has another form among the waters.", "free_energies": "All methods share the terms for nuclear motion: a rigid rotor with B3LYP-D4's unscaled harmonic vibrations, from differences of its forces, with Grimme's free-rotor entropy for modes under about 100 cm⁻¹. Small imaginary wavenumbers, which waters' nearly free turns often give, count as real. The terms include the spin's multiplicity and the symmetry number, which for a complex and its clusters is that of its donors on the nearest ideal polyhedron, halved if it's chiral and its ligand isn't. A linear complex has the whole molecule's, if that is larger. Other forms, conformers and orbital degeneracy aren't counted. Solutes are at 1 mol/L, and water is the pure liquid.", "stand_ins": "So it searched again, with a closed-shell element standing in for the centre, for the forms and outer waters of [NbO(OH)₄(H₂O)]⁻, and for the forms and outer waters of [NbO(HPO₄)(OH)₂(H₂O)]⁻. DFT relaxed both results with the real element, and the second was taken if it was clearly lower or a new form.", "energies": "Final energies are single points by PySCF, in the def2-TZVPD basis with density fitting, in SMD's continuum of water at 25 °C, with SMD18's radii for Br and I and at least 2 Å for each metal. Elements past Kr have def2's scalar-relativistic core potentials, and there is no other relativity, no spin–orbit coupling and no counterpoise correction. The second continuum is C-PCM, with 1.2 times the van der Waals radii (1.32 Å for H, and at least 2.4 Å for metals) and no surface tensions. The values in a vacuum are on the same structures. There most ions with two or more negative charges don't bind their last electrons, which only the basis holds in. CCSD(T) is a composite estimate of its basis limit in a vacuum, with ωB97M-V's solvation energy added: Hartree–Fock in quadruple zeta, MP2's correlation extrapolated from triple and quadruple zeta (both by PySCF), and Psi4's DLPNO-CCSD(T) less its local MP2 in triple zeta, with its normal cut-offs, but for a tight one on pairs and looser ones on triples. The bases are jun-cc-pV(n+d)Z for H, B to F and Al to Cl, cc-pwCVnZ for the d block, and aug-cc-pwCVnZ less its highest diffuse shell for the heavier p block, with core potentials from Cu on. The d block's outer cores and the heavier p block's d shells are correlated, and other cores are frozen. On 14 small reactions of ours, the local approximation was 0.014 eV (0.6% of their mean size) from canonical CCSD(T) on average, and at most 0.04 eV (3%), and bound every complex a little too weakly. The local approximation can err more for a metal's oxo ions than for other species. On seven such reactions it was within 0.04 eV of canonical CCSD(T) for four, and off by 1.0, 2.2 and 2.3 powers of ten for the rest, the last being for HMnO₄'s pKa with no outer waters, which it puts at −2.0 against the canonical −4.3 (about 50% off).", "water": "With outer waters, a water molecule's chemical potential is the step from (H₂O)₁₂ to (H₂O)₁₃, by the means of about 16 searches of each. Without them, it's that of one molecule in the continuum, at 55.34 mol/L.", "properties": "Charges, spins and Wiberg's bond orders are of ωB97M-V's orbitals in SMD, in intrinsic atomic orbitals that are built on the free atoms' Hartree–Fock orbitals. The frontier levels are that calculation's too, where the lowest empty one is often a diffuse state, and the dipole is about the centre of mass.", "tests": "Of 464 species that were searched again with twice the starts, 13 came out over 14 kJ/mol lower with outer waters, which is 2.5 powers of ten in a constant, and 13 as much higher. The largest fall was 25 kJ/mol. Of 925 searches of outer waters on ions that had several, 1 ended over 25 kJ/mol above their middle one, or the lower of two. Such a stray is left out, but wouldn't be noticed in a complex with a ligand, which nearly always has only one. In 189 reactions with no outer waters, ωB97M-V/def2-QZVPPD was 2.9 kJ/mol from the main method on average (4.2% of their free energies' mean size). In 189 reactions with no outer waters, ωB97M-V by Psi4 was 0.9 kJ/mol from the main method on average (1.3% of their free energies' mean size).", "runs": "The runs below include those on rival forms, whose warnings needn't apply to the forms that are used."}, "results": [{"model": "with 12 outer waters", "equation": "[NbO(OH)₄(H₂O)]⁻ + H₃PO₄ ⇌ [NbO(HPO₄)(OH)₂(H₂O)]⁻ + 2 H₂O", "known_error": "We found too few measured constants of this sort to check it. As a rough guide, this is the check of our binding constants. Against 553 binding constants that were measured, or follow from measured constants, ωB97M-V's values with 12 outer waters were 2.5 powers of ten off on average (50% of their mean size), with a mean error of +1.8.", "scatter": "Independent searches of one solute's outer waters scatter by about 6 kJ/mol, which here is a standard deviation of about 1.4 in the value.", "log₁₀ K of exchange": {"ωB97M-V": 4.6, "PBE0-D3(BJ)": 5.0, "r²SCAN-D4": 2.6, "CCSD(T)": 6.2}, "agreement": "The 4 methods agree in sign, and span 3.6, or 78% of ωB97M-V's value. They share the structures and the model of the water, whose errors aren't in that spread."}, {"model": "with no outer waters", "equation": "[NbO(OH)₄(H₂O)]⁻ + H₃PO₄ ⇌ [NbO(HPO₄)(OH)₂(H₂O)]⁻ + 2 H₂O", "known_error": "We found too few measured constants of this sort to check it. As a rough guide, this is the check of our binding constants. Against 553 binding constants that were measured, or follow from measured constants, ωB97M-V's values with no outer waters were 9.3 powers of ten off on average (185% of their mean size), with a mean error of +9.3.", "log₁₀ K of exchange": {"ωB97M-V": 14.2, "PBE0-D3(BJ)": 14.7, "r²SCAN-D4": 13.7, "LC-ωPBE-D3(BJ)": 15.1, "CCSD(T)": 15.7}, "agreement": "The 5 methods agree in sign, and span 2.0, or 14% of ωB97M-V's value. They share the structures and the model of the water, whose errors aren't in that spread.", "in_another_continuum": {"ωB97M-V in C-PCM": 14.6}}], "free_energy's_parts_kJ_per_mol": {"ωB97M-V energy in a vacuum": -120.8, "ωB97M-V SMD solvation": 40.6, "B3LYP-D4 nuclear motion, with spin and symmetry": -0.6, "total with no outer waters": -80.8, "ωB97M-V change to the model with outer waters": 54.4, "total with 12 outer waters": -26.4}, "species": [{"species": "[NbO(OH)₄(H₂O)]⁻", "spin": "singlet", "coordination_number": 6, "shape": "distorted octahedral", "opposite_each_other": ["H₂O and O", "OH and OH", "OH and OH"], "bonds_to_the_centre": [{"donor": "O", "B3LYP-D4_lengths_Å": [1.757], "ωB97M-V_bond_orders": [1.69]}, {"donor": "OH", "B3LYP-D4_lengths_Å": [1.982, 1.998, 2.034, 2.035], "ωB97M-V_bond_orders": [0.77, 0.72, 0.63, 0.62]}, {"donor": "H₂O", "B3LYP-D4_lengths_Å": [2.583], "ωB97M-V_bond_orders": [0.13]}], "ωB97M-V_charges_e": {"Nb": 1.81, "OH, on average": -0.53, "O": -0.79, "H₂O": 0.08}, "most_positive_proton": {"on": "O", "ωB97M-V_charge_e": 0.42, "B3LYP-D4_bond_length_Å": 0.97}, "ωB97M-V_levels_eV": {"highest filled": -10.096, "lowest empty": 0.737}, "ωB97M-V_dipole_D": 12.19, "ωB97M-V_SMD_solvation_energy_kJ_per_mol": -361.4, "CCSD_T1_diagnostic": 0.0208, "B3LYP-D4_zero_point_energy_kJ_per_mol": 200.4, "symmetry_number": 4, "searched": {"relaxations by the learned potential": 528, "constitutions ranked by DFT": 22, "forms that DFT began to relax": 15}, "other_forms": [{"form": "[NbO(OH)₄]⁻", "spin": "singlet", "shape": "square pyramidal", "donors": {"OH": 4, "O": 1}, "free_energy_above_it_with_no_outer_waters_kJ_per_mol": {"ωB97M-V": -2.8, "PBE0-D3(BJ)": -9.1, "r²SCAN-D4": -3.4, "LC-ωPBE-D3(BJ)": -6.7}}, {"form": "[NbO₂(OH)₂]⁻", "spin": "singlet", "shape": "tetrahedral", "donors": {"OH": 2, "O": 2}, "free_energy_above_it_with_no_outer_waters_kJ_per_mol": {"ωB97M-V": 4.4, "PBE0-D3(BJ)": -7.9, "r²SCAN-D4": 5.9, "LC-ωPBE-D3(BJ)": -1.4}}], "forms_compared_with_outer_waters": {"about": "Each is from its own search, and as DFT left it. Their free energies are by ωB97M-V and the learned potential's vibrations, and are unsure by about 10 kJ/mol. ", "forms": [{"form": "[NbO(OH)₄(H₂O)]⁻", "spin": "singlet", "shape": "octahedral", "donors": {"OH": 4, "O": 1, "H₂O": 1}, "free_energy_kJ_per_mol": 0}, {"form": "[NbO(OH)₄]⁻", "spin": "singlet", "shape": "square pyramidal", "donors": {"OH": 4, "O": 1}, "free_energy_kJ_per_mol": 17}]}, "its_clusters_with_outer_waters": [{"hydrogen_bonds_given_to_the_outer_waters": 5, "hydrogen_bonds_taken_from_them": 8, "ωB97M-V_charge_on_them_e": -0.3, "B3LYP-D4_bonds_to_the_centre_Å": {"O": [1.755], "OH": [1.977, 2.021, 2.044, 2.047], "H₂O": [2.464]}, "ωB97M-V_chemical_potential_less_that_with_no_outer_waters_kJ_per_mol": -13.6}, {"hydrogen_bonds_given_to_the_outer_waters": 6, "hydrogen_bonds_taken_from_them": 8, "ωB97M-V_charge_on_them_e": -0.29, "B3LYP-D4_bonds_to_the_centre_Å": {"O": [1.791], "OH": [1.939, 2.004, 2.015, 2.067], "H₂O": [2.42]}, "ωB97M-V_chemical_potential_less_that_with_no_outer_waters_kJ_per_mol": -12.9}]}, {"species": "H₃PO₄", "spin": "singlet", "the_ligands'_movable_protons_are_on": {"phosphoryl O": 3}, "most_positive_proton": {"on": "O", "ωB97M-V_charge_e": 0.447, "B3LYP-D4_bond_length_Å": 0.974}, "ωB97M-V_most_negative_donor's_charge_e": -1.07, "ωB97M-V_levels_eV": {"highest filled": -11.411, "lowest empty": 0.732}, "ωB97M-V_dipole_D": 5.22, "ωB97M-V_SMD_solvation_energy_kJ_per_mol": -77.8, "CCSD_T1_diagnostic": 0.0125, "B3LYP-D4_zero_point_energy_kJ_per_mol": 125.3, "symmetry_number": 1, "searched": {"relaxations by the learned potential": 176, "constitutions ranked by DFT": 1, "forms that DFT began to relax": 5}, "its_clusters_with_outer_waters": [{"hydrogen_bonds_given_to_the_outer_waters": 3, "hydrogen_bonds_taken_from_them": 3, "ωB97M-V_charge_on_them_e": 0.23, "ωB97M-V_chemical_potential_less_that_with_no_outer_waters_kJ_per_mol": -22.8}, {"hydrogen_bonds_given_to_the_outer_waters": 3, "hydrogen_bonds_taken_from_them": 5, "ωB97M-V_charge_on_them_e": 0.2, "ωB97M-V_chemical_potential_less_that_with_no_outer_waters_kJ_per_mol": -31.6}, {"hydrogen_bonds_given_to_the_outer_waters": 3, "hydrogen_bonds_taken_from_them": 4, "ωB97M-V_charge_on_them_e": 0.23, "ωB97M-V_chemical_potential_less_that_with_no_outer_waters_kJ_per_mol": -32.0}]}, {"species": "[NbO(HPO₄)(OH)₂(H₂O)]⁻", "spin": "singlet", "coordination_number": 6, "shape": "distorted octahedral", "opposite_each_other": ["H₂O and O", "OH and phosphoryl O of HPO₄", "OH and phosphoryl O of HPO₄"], "bonds_to_the_centre": [{"donor": "phosphoryl O of HPO₄", "B3LYP-D4_lengths_Å": [2.145, 2.146], "ωB97M-V_bond_orders": [0.45, 0.45]}, {"donor": "O", "B3LYP-D4_lengths_Å": [1.735], "ωB97M-V_bond_orders": [1.81]}, {"donor": "OH", "B3LYP-D4_lengths_Å": [1.944, 1.947], "ωB97M-V_bond_orders": [0.85, 0.84]}, {"donor": "H₂O", "B3LYP-D4_lengths_Å": [2.537], "ωB97M-V_bond_orders": [0.14]}], "ωB97M-V_charges_e": {"Nb": 1.79, "HPO₄": -1.32, "O": -0.7, "OH, on average": -0.42, "H₂O": 0.08}, "the_ligands'_movable_protons_are_on": {"phosphoryl O": 1}, "most_positive_proton": {"on": "O", "ωB97M-V_charge_e": 0.436, "B3LYP-D4_bond_length_Å": 0.972}, "ωB97M-V_levels_eV": {"highest filled": -10.514, "lowest empty": 0.726}, "ωB97M-V_dipole_D": 14.43, "ωB97M-V_SMD_solvation_energy_kJ_per_mol": -337.1, "CCSD_T1_diagnostic": 0.0196, "B3LYP-D4_zero_point_energy_kJ_per_mol": 212.6, "symmetry_number": 1, "searched": {"relaxations by the learned potential": 440, "constitutions ranked by DFT": 51, "forms that DFT began to relax": 18}, "other_forms": [{"form": "[NbO(H₂PO₄)(OH)₃(H₂O)]⁻", "spin": "singlet", "shape": "octahedral", "donors": {"phosphoryl O of H₂PO₄": 1, "OH": 3, "O": 1, "H₂O": 1}, "the_ligands'_movable_protons_are_on": {"phosphoryl O": 2}, "free_energy_above_it_with_no_outer_waters_kJ_per_mol": {"ωB97M-V": 19.5, "PBE0-D3(BJ)": 19.8, "r²SCAN-D4": 16.6, "LC-ωPBE-D3(BJ)": 21.3}}, {"form": "[NbO(HPO₄)(OH)₂]⁻", "spin": "singlet", "shape": "square pyramidal", "donors": {"phosphoryl O of HPO₄": 2, "O": 1, "OH": 2}, "the_ligands'_movable_protons_are_on": {"phosphoryl O": 1}, "free_energy_above_it_with_no_outer_waters_kJ_per_mol": {"ωB97M-V": 4.5, "PBE0-D3(BJ)": -0.9, "r²SCAN-D4": 7.0, "LC-ωPBE-D3(BJ)": -0.4}}], "B3LYP-D4_harmonic_wavenumbers_cm⁻¹": "14 88 98 135 152 159 186 194 215 231 234 250 266 298 323 338 382 440 453 490 530 571 577 608 615 650 786 813 922 942 948 1012 1214 1587 3674 3762 3781 3794 3816", "B3LYP-D4_atoms_Å": "Nb 0.000 0.000 0.000; O -2.098 0.450 -0.026; P -1.975 1.968 -0.344; O -0.418 2.075 -0.343; O -2.465 2.051 -1.882; O -2.715 2.940 0.496; O 0.339 -0.043 1.701; O -0.397 -1.881 -0.308; O 1.795 0.259 -0.699; O -0.571 -0.035 -2.472; H -0.733 -2.131 -1.184; H -2.672 2.949 -2.192; H -1.196 0.673 -2.717; H 1.952 0.489 -1.628; H 0.178 0.062 -3.080", "forms_compared_with_outer_waters": {"about": "Each is from its own search, and as DFT left it. Their free energies are by ωB97M-V and the learned potential's vibrations, and are unsure by about 10 kJ/mol. ", "forms": [{"form": "[NbO(HPO₄)(OH)₂(H₂O)]⁻", "spin": "singlet", "shape": "octahedral", "donors": {"phosphoryl O of HPO₄": 2, "O": 1, "OH": 2, "H₂O": 1}, "the_ligands'_movable_protons_are_on": {"phosphoryl O": 1}, "free_energy_kJ_per_mol": 0}, {"form": "[NbO(H₂PO₄)(OH)₃(H₂O)]⁻", "spin": "singlet", "shape": "octahedral", "donors": {"phosphoryl O of H₂PO₄": 1, "OH": 3, "O": 1, "H₂O": 1}, "the_ligands'_movable_protons_are_on": {"phosphoryl O": 2}, "free_energy_kJ_per_mol": 1}]}, "its_clusters_with_outer_waters": [{"hydrogen_bonds_given_to_the_outer_waters": 5, "hydrogen_bonds_taken_from_them": 6, "ωB97M-V_charge_on_them_e": 0.03, "B3LYP-D4_bonds_to_the_centre_Å": {"phosphoryl O of HPO₄": [2.139, 2.151], "O": [1.739], "OH": [1.942, 1.959], "H₂O": [2.494]}, "ωB97M-V_chemical_potential_less_that_with_no_outer_waters_kJ_per_mol": -5.7}], "the_first_cluster's_B3LYP-D4_atoms_Å": "Nb 0.000 0.000 0.000; O -1.920 0.880 0.340; P -1.582 2.332 -0.162; O -0.121 2.059 -0.612; O -2.401 2.630 -1.480; O -1.791 3.398 0.862; O 0.741 0.152 1.566; O -0.740 -1.797 0.242; O 1.603 -0.121 -1.089; O -1.058 -0.472 -2.208; H -1.485 -2.117 -0.309; H -3.352 3.039 -1.374; H -1.144 0.313 -2.797; H 1.585 0.172 -2.036; H -0.489 -1.101 -2.719; O -4.736 3.581 -1.210; H -4.714 3.879 -0.263; H -5.318 2.778 -1.210; O -5.223 -0.294 2.575; H -4.875 -0.396 1.653; H -4.490 -0.559 3.152; O 0.963 -3.936 0.443; H 0.447 -4.730 0.239; H 0.307 -3.195 0.435; O 2.351 -2.751 -1.668; H 1.908 -3.283 -0.967; H 2.214 -1.823 -1.370; O -4.314 -0.316 0.018; H -4.049 -1.108 -0.500; H -3.463 0.178 0.128; O -4.359 4.243 1.399; H -3.428 3.931 1.310; H -4.823 3.552 1.928; O -1.091 1.812 -3.760; H -1.657 1.813 -4.546; H -1.606 2.267 -3.056; O -5.793 2.377 2.871; H -6.731 2.450 2.641; H -5.579 1.416 2.761; O 0.614 -2.081 -3.650; H 0.305 -2.801 -4.220; H 1.243 -2.485 -2.996; O -6.203 1.278 -1.119; H -6.414 0.932 -1.999; H -5.525 0.654 -0.751; O 1.518 0.600 -3.767; H 0.686 1.115 -3.813; H 1.245 -0.313 -3.989; O -2.989 -2.226 -1.457; H -2.441 -1.573 -1.953; H -3.202 -2.936 -2.081"}], "run_times": ["a search by a learned potential (OrbMol-v2, with a cheap continuum), with single points by B3LYP-D4 in C-PCM water in PySCF, 3 runs (3 to 13 atoms): 18 to 125 s each on 8 vCPUs (AMD EPYC).", "relaxation of the likeliest forms by B3LYP-D4 in C-PCM water, in PySCF, 4 runs (13 to 18 atoms): 279 to 707 s each on 8 vCPUs (AMD EPYC, Intel Xeon).", "a search by a learned potential (OrbMol-v2, with a cheap continuum), with single points and forces by B3LYP-D4 in C-PCM water in PySCF (16 atoms): 188 s on 8 vCPUs (Intel Xeon).", "a search by a learned potential (OrbMol-v2, with a cheap continuum and a closed-shell stand-in for the centre), with single points by B3LYP-D4 in C-PCM water in PySCF (13 atoms): 72 s on 8 vCPUs (Intel Xeon).", "a search by a learned potential (OrbMol-v2, with a cheap continuum and a closed-shell stand-in for the centre), with single points and forces by B3LYP-D4 in C-PCM water in PySCF (16 atoms): 119 s on 8 vCPUs (Intel Xeon).", "relaxation of the likeliest forms by B3LYP-D4 in C-PCM water, in PySCF, 3 runs (3 to 8 atoms): 17 to 136 s each on 4 vCPUs (AMD EPYC).", "vibrations by B3LYP-D4 in C-PCM water, in PySCF, 4 runs (3 to 10 atoms): 5 to 218 s each on 4 vCPUs (AMD EPYC).", "def2-TZVPD single points in PySCF, in four functionals in SMD water, and in ωB97M-V also in C-PCM and a vacuum, 17 runs (3 to 18 atoms): 11 to 880 s each on 4 vCPUs (AMD EPYC, Intel Xeon).", "vibrations by B3LYP-D4 in C-PCM water, in PySCF, 4 runs (12 to 18 atoms): 135 to 522 s each on 16 vCPUs (AMD EPYC, Intel Xeon).", "a search for forms with more bound waters by a learned potential (OrbMol-v2, with a cheap continuum), with single points by B3LYP-D4 in C-PCM water in PySCF, 2 runs (16 to 21 atoms): 55 to 62 s each on 8 vCPUs (AMD EPYC).", "a search of outer waters by a learned potential (OrbMol-v2, with a cheap continuum), 9 runs (44 to 54 atoms): 449 to 915 s each on 32 vCPUs (AMD EPYC, Intel Xeon).", "relaxation with outer waters by B3LYP-D4 in C-PCM water, in PySCF, 15 runs (44 to 54 atoms): 469 to 1,842 s each on 16 vCPUs (AMD EPYC, Intel Xeon).", "a search of outer waters by a learned potential (OrbMol-v2, with a cheap continuum), with a closed-shell stand-in for the centre, 6 runs (46 to 54 atoms): 646 to 1,410 s each on 32 vCPUs (AMD EPYC, Intel Xeon).", "def2-TZVPD single points in PySCF, in three functionals in SMD water, 7 runs (44 to 49 atoms): 518 to 997 s each on 16 vCPUs (AMD EPYC, Intel Xeon).", "vibrations with outer waters by B3LYP-D4 in C-PCM water, in PySCF, 9 runs (44 to 51 atoms): 1,465 to 2,214 s each on 32 vCPUs (AMD EPYC, Intel Xeon).", "a search by a learned potential (OrbMol-v2, with a cheap continuum), with single points and forces by B3LYP-D4 in C-PCM water in PySCF (21 atoms): 377 s on 16 vCPUs (AMD EPYC).", "a search by a learned potential (OrbMol-v2, with a cheap continuum and a closed-shell stand-in for the centre), with single points and forces by B3LYP-D4 in C-PCM water in PySCF (21 atoms): 400 s on 16 vCPUs (AMD EPYC).", "def2-TZVPD single points in PySCF, in three functionals in SMD water, 2 runs (51 to 54 atoms): 837 to 1,096 s each on 32 vCPUs (AMD EPYC)."]}